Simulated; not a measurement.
{"material": "amorphous Zr₇₄La₂₀Y₆ oxide", "family": "amorphous high-κ oxides", "design": {"base": "Zr", "second": "Y", "second_percent": 6, "third": "La", "third_percent": 20, "fourth": null, "fourth_percent": 0, "nitrogen": 0}, "nominal_atomic_percent": {"La": 6.97, "O": 65.16, "Y": 2.09, "Zr": 25.78}, "method": "The learned potential PET-MAD-S 1.6 cooled 6 melts of about 100 atoms (starting temperature 3700 to 4200 K) at 81 to 240 K/ps, with its pressure corrected to DFT's, to 45% of their starting temperature, and then to 300 K in a few ps. r²SCAN+rVV10 then relaxed each glass's atoms and volume at 0 K. Springs kept the hot anions from pairing. So fast a quench leaves more disorder than a real glass has, and the composition may really crystallise or unmix. VASP then calculated the cells in r²SCAN+rVV10 at one k-point, without spin. A cell counts as relaxed if no force is over 0.15 eV/Å. A learned potential proposes how the ions follow a strain or a field, and directions in which it slides are pinned. That can leave one cell's modulus a fifth too high. The moduli are Voigt's averages, an upper bound. Neighbours are counted within 1.32 times the cation's usual distance to its three nearest anions, and their means are over the cations. The mean bond length averages each kind of bond's median. The formation energy is from the elements' crystals and molecules, whose runs had their own cutoff and k-meshes, with no correction. The electrons' responses are plain r²SCAN's. The spectrum is of independent electrons on a finer mesh, with the empty bands raised by HSE06's shift. Tauc's line is fitted where α is 30,000 to 200,000 per cm, and no gap is given where it ends well below the cells' lowest transitions. The index is at 633 nm, from ε∞ in a finite field, with that spectrum's dispersion.", "check_against_measurements": {"summary": "Against measurements on dense films and bulk glasses of oxides and oxynitrides, this method's mean error, and its root-mean-square error in a change, were: density 1% low and 5% (45 cases); Young's modulus 18% low and 21% (29 cases); index 1% high and 3% (34 cases); dielectric constant κ 3% low and 37% (76 cases); Tauc gap 13% low and 23% (31 cases, and 1 with no value). Over amorphous materials of all sorts, they were 1% high and 2% for 50 bond lengths, and 1% high and 13% for 53 coordination numbers. No formation energy or thermal conductivity was compared.", "properties": {"density": {"bar": "met", "least_change_taken_as_resolved": "12%"}, "Young's modulus": {"bar": "missed, with an error in a change of 21% (23% among films), against a bar of 11% and 64% for predicting no change", "least_change_taken_as_resolved": "26%"}, "refractive index": {"bar": "missed, with an error in a change of 4.1% among films, against a bar of 3.5% and 19% for predicting no change", "least_change_taken_as_resolved": "7%"}, "dielectric constant κ": {"bar": "missed, with an error in a change of 37% (45% among films), against a bar of 15% and 90% for predicting no change", "least_change_taken_as_resolved": "57%"}, "Tauc gap": {"bar": "missed, with an error in a change of 23%, against a bar of 9% and 39% for predicting no change", "least_change_taken_as_resolved": "26%"}, "mean bond length": {"bar": "missed, with an error in a change of 2.7% among films, against a bar of 2% and 22% for predicting no change", "least_change_taken_as_resolved": "4%"}, "mean coordination number": {"bar": "missed, with an error in a change of 13% (15% among films), against a bar of 10% and 69% for predicting no change", "least_change_taken_as_resolved": "17%"}}}, "known_limit": "In the comparison with measurements, five of nine films with much La or Zr had a calculated κ of 1.6 to 1.8 times the measured one, though two of LaLuO₃ had a third too little. So a rise in κ that comes from adding either may not be real.", "density_g_per_cm3": {"mean": 5.624, "standard_error": 0.036, "cells": 6}, "youngs_modulus_gpa": {"mean": 122.647, "standard_error": 4.893, "cells": 6}, "refractive_index": {"mean": 2.144, "standard_error": 0.005, "cells": 4}, "static_dielectric_constant": {"mean": 23.832, "standard_error": 0.944, "cells": 4}, "tauc_gap_ev": {"mean": 5.244, "standard_error": 0.092, "cells": 4}, "mean_coordination": {"mean": 6.589, "standard_error": 0.039, "cells": 6}, "mean_bond_length_angstrom": {"mean": 2.22, "standard_error": 0.007, "cells": 6}, "formation_energy_ev_per_atom": {"mean": -3.71, "standard_error": 0.004, "cells": 6}, "reuss_lower_bound_on_youngs_modulus_gpa": 109.576, "neighbours": {"La": {"O": {"number": 7.5, "median_distance_angstrom": 2.505}}, "O": {"La": {"number": 0.806, "median_distance_angstrom": 2.505}, "Y": {"number": 0.212, "median_distance_angstrom": 2.317}, "Zr": {"number": 2.504, "median_distance_angstrom": 2.12}}, "Y": {"O": {"number": 6.917, "median_distance_angstrom": 2.317}}, "Zr": {"O": {"number": 6.316, "median_distance_angstrom": 2.12}}}, "spectrum": {"note": "Near and below the gap it includes the defect states that so fast a quench leaves.", "photon_energy_ev": [4.2, 4.7, 5.2, 5.7, 6.2, 6.7, 7.2, 7.7, 8.2], "epsilon_2": [0.0, 0.0, 0.037, 0.42, 1.748, 3.726, 5.307, 5.716, 5.668]}, "notes_on_the_results": {"remarks": ["1 of the 6 melts showed Bragg peaks at first, and ended amorphous only when cooled again, faster.", "HSE06's highest filled and lowest empty levels at Γ, which may be a defect's, lie 5.10, 5.35, 4.88, 5.17 eV apart in the cells. It puts the six levels on each side of the gap 1.12 eV further apart, on average, than r²SCAN does.", "Tauc's line is fitted to the cells' mean r²SCAN spectrum of independent electrons, raised by that much, where α is 30,000 to 200,000 cm⁻¹. α first reaches 10,000 cm⁻¹ at 5.40 eV and 100,000 cm⁻¹ at 5.95 eV.", "The cells' own indices are 2.147, 2.147, 2.153, 2.130, and those cells' mean density is 5.641 g/cm³."]}, "run_times": ["melt and quench on the learned potential PET-MAD-S 1.6 (with VASP's single points, to correct its pressure), 6 runs (98 to 103 atoms): 6,699 to 10,271 s each on 4 vCPUs (AMD EPYC).", "r²SCAN+rVV10 relaxation in VASP, 6 runs (98 to 103 atoms): 350 to 1,281 s each on 16 vCPUs (AMD EPYC, Intel Xeon).", "r²SCAN response to a field in VASP, 4 runs (98 to 103 atoms): 2,946 to 7,998 s each on 16 vCPUs (AMD EPYC).", "r²SCAN+rVV10 force constants in VASP, 4 runs (98 to 103 atoms): 641 to 985 s each on 16 vCPUs (AMD EPYC, Intel Xeon).", "r²SCAN+rVV10 elastic constants in VASP, 6 runs (98 to 103 atoms): 965 to 1,739 s each on 16 vCPUs (AMD EPYC, Intel Xeon).", "HSE06 levels in VASP, 4 runs (98 to 103 atoms): 307 to 580 s each on 16 vCPUs (AMD EPYC, Intel Xeon).", "r²SCAN optical spectrum in VASP, 4 runs (98 to 103 atoms): 971 to 1,266 s each on 16 vCPUs (AMD EPYC, Intel Xeon)."]}